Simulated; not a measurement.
{"formula": "Ag3CuS2", "space_group": "I4_1/amd", "property": "relaxed structure and ground state", "method": {"name": "MS2", "program": "VASP 6.6.1", "in_general": "The crystal is relaxed with density functional theory in VASP, a plane-wave PAW code, using MS2, a meta-GGA functional, with spin. DFT starts from a learned potential's guess (PET-MAD or PET-OMat) where that lies near the starting structure, and from the starting structure too where the guess goes far. A few collinear magnetic orders are tried wherever a moment survives, and the relaxation keeps the starting symmetry unless such an order lowers it. All this is at 0 K, for perfectly ordered crystals, without zero-point energy, spin–orbit coupling, a Hubbard U or long-range dispersion forces. VASP gives the energies, forces and stresses, and our own optimiser moves the atoms and the cell, with the stress corrected for the finite cutoff. In our tests, runs on one structure settled in states up to 0.17 eV per atom apart, and volumes were up to 8% too small."}, "values": {"volume_Å3_per_atom": 17.57, "density_g_per_cm3": 7.11, "formation_energy_eV_per_atom": 0.002, "band_gap_eV": 0.25, "least_direct_gap_eV": 0.28, "magnetic_order": "none"}, "structure": {"origin_choice": 2, "cell": {"a": 8.256, "c": 12.376}, "sites": [["Ag", "8c", 0, 0, 0], ["Ag", "16g", 0.3167, 0.5667, 0.875], ["Cu", "8e", 0, 0.25, 0.2278], ["S", "16h", 0, -0.0113, 0.2136]], "relaxed_in": "MS2", "starting_structure": "a measured one from the Crystallography Open Database", "before_relaxation": {"space_group": "I4_1/amd", "origin_choice": 2, "cell": {"a": 8.671, "c": 11.757}, "sites": [["Ag", "8c", 0, 0, 0], ["Ag", "16g", 0.3119, 0.5619, 0.875], ["Cu", "8e", 0, 0.25, 0.2153], ["S", "16h", 0, 0.001, 0.2125]]}}, "measured": ["Measured at an unlisted temperature: a = 8.671 Å and c = 11.757 Å (Baker et al., Australian Journal of Chemistry, 1992; COD 9012598). The relaxed volume is 4.6% smaller. In the measured cell, the relaxed fractional coordinates put every atom within 0.15 Å of its measured place. One Ag atom's 2 nearest Cu in the measured crystal lie at a mean of 2.97 Å, and in the relaxed one the same atoms lie at a mean of 2.81 Å. Either the calculation or the measurement may be at fault, since published coordinates are often much less sure than the cell."], "notes_on_the_results": {"notes": ["Relaxed Ag₃CuS₂: space group I4_1/amd, 24 atoms in the primitive cell, 17.57 Å³ per atom, 7.11 g/cm³", "Neighbours: Ag1 has 6 S (2 at 2.64 and 4 at 2.89 Å) and 4 Ag at 3.09 Å [AgS₆ octahedron, angles 80 to 100°]. Ag2 has 4 S (2 at 2.59 and 2 at 2.91 Å), 4 Cu (2 at 2.81 and 2 at 3.28 Å) and 6 Ag (2 at 3.03, 2 at 3.09 and 2 at 3.28 Å). Cu has 2 S at 2.16 Å (171° apart) and 8 Ag (4 at 2.81 and 4 at 3.28 Å). S has 1 Cu at 2.16 Å and 7 Ag at 2.59 to 2.91 Å. The shortest Cu–Cu distance is 3.64 Å.", "Formation energy: 0.002 eV per atom, from fcc Ag (space group Fm-3m), fcc Cu (space group Fm-3m) and orthorhombic S₈ (space group Fddd).", "Magnetism: no moments survive from a start with parallel spins.", "Band gap (MS2): 0.25 eV, indirect, from a point near k = (0, 0, 0.48) to Γ. At their nearest, the two edges' k-points lie 0.24 Å⁻¹ apart. The least direct gap is 0.28 eV, at Γ. Here k is in the reciprocal axes of the conventional cell."]}, "run_times": {"this_calculation": ["VASP, MS2 single point, 3 runs (24 atoms): from 7.2 min (75 k-points) to 8.1 min (4×4×4 k-mesh) on 16 vCPUs, summing to 23 min.", "The learned potential PET-OMat, finite-difference Hessian to precondition DFT's relaxation (24 atoms): 11 s on 4 vCPUs (AMD EPYC).", "VASP, MS2 relaxation (24 atoms, 3×3×3 k-mesh, 7 steps): 28 min on 16 vCPUs (Intel Xeon).", "VASP, MS2 single point with band energies (24 atoms, 75 k-points, bands at 69 k-points): 28 min on 16 vCPUs (Intel Xeon).", "Together these used 21 vCPU-hours."]}}